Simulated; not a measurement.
{"formula": "Rb2Pt2RhS4", "space_group": "Fmmm", "property": "altermagnetism and spin splitting", "method": {"name": "r²SCAN+rVV10", "program": "dft", "known_error": "Its classing of a given order agreed with a second analysis for all 137 antiferromagnets in our tests, so it is as sure as the calculated order and structure."}, "notes": ["These values belong to the calculated collinear order, which may well not be the real one, and another order would have others.", "The values leave out spin–orbit coupling.", "The remaining notes are on the crystal's structure and ground state.", "The magnetic orders were compared without spin–orbit coupling, which is strong on Rh, and can change which is lowest.", "r²SCAN+rVV10 can give a metal moments that are too large, or that the real one lacks, and can choose the wrong order."], "caution": "The crystal's structure or ground state is in some doubt; see the notes after the results.", "structure": {"cell": {"a": 6.455, "b": 10.123, "c": 13.299}, "sites": [["Rb", "8i", 0, 0, 0.3415], ["Pt", "8e", 0.25, 0.25, 0], ["Rh", "4a", 0, 0, 0], ["S", "16m", 0, 0.175, 0.1152]], "relaxed_in": "r²SCAN+rVV10", "starting_structure": "a calculated one from the Open Quantum Materials Database"}, "values": {"is_altermagnet": false, "largest_spin_moment_within_a_sphere_μB": 0.57}, "ground_state": {"method": "r²SCAN+rVV10", "program": "dft", "energy_above_hull_meV_per_atom": 52, "magnetic_order": "antiferromagnetic", "kind_of_order_is_decided_in_this_method": false}, "notes_on_the_results": {"notes": ["In the calculated order, spins are opposed in 1/4 of the Rh–Rh pairs at 6.00 Å and in half at 6.46 Å. The real crystal's pattern can be another.", "It isn't an altermagnet, since a translation takes one spin's atoms to the other's, which makes the two spins' bands the same at every k-point. None of the orders that were searched is one.", "The remaining notes are on the crystal's structure and ground state.", "The magnetic order is undecided, since the lowest states are too close to rank with confidence.", "In its magnetic order, a distortion strains the crystal by up to 0.5% and shifts atoms by up to 0.08 Å, which is averaged out in the structure that is given."]}}